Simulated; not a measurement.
{"formula": "ZrRhPdPt", "space_group": "Pmmm", "property": "relaxed structure and formation energy", "method": {"name": "r²SCAN", "program": "dft", "known_error": "On alloys and other crystals with few anions or none in our tests, it missed measured formation enthalpies by 0.05 eV per atom and volumes by 1.5% on average. Its competing phases and elements may have used any of our builds. Put on one zero, their energies agreed within 0.13 meV per atom in nine of ten, but about one magnetic run in fifty ended in another state."}, "notes": ["A learned potential took the relaxation's first steps, and DFT finished it. No distortion of lower symmetry was looked for, except any that an order of spins or orbitals brings, so the crystal may be unstable against one.", "The values with spin–orbit coupling rest on a further run, with no atom moved. All the others leave it out.", "The hull is built from a list of measured and predicted phases of these elements, in the same method. Most of those were relaxed by a learned potential and then loosely by DFT, which in a few left the potential's cell as it was.", "In our tests the cohesive energies of 22 transition metals missed by 0.4 eV per atom on average, and a compound carries its elements' errors in proportion.", "The states at the Fermi level are averaged over about 0.1 eV.", "The formation energy is relative to ω-Zr (lower in r²SCAN than its usual form), fcc Rh, fcc Pd (ferromagnetic in r²SCAN, unlike the real metal; the moments lower that metal by about 10 meV per Pd atom) and fcc Pt.", "Our list of phases has no other structure of this formula, so none was compared."], "values": {"formation_energy_eV_per_atom": -0.914, "energy_above_hull_meV_per_atom": 18, "cohesive_energy_eV_per_atom": 6.14, "band_gap_eV": 0.0, "states_at_fermi_level_per_eV_per_atom": 0.82, "unenhanced_sommerfeld_coefficient_mJ_per_K2_per_mol_of_atoms": 1.93, "density_g_per_cm3": 13.05, "volume_Å3_per_atom": 15.77, "magnetic_order": "none", "formation_energy_with_spin_orbit_eV_per_atom": -0.905, "band_gap_with_spin_orbit_eV": 0.0, "states_at_fermi_level_with_spin_orbit_per_eV_per_atom": 0.83, "dimensions_of_bonding": 3, "is_polar": false, "nearest_neighbours_Å": {"Pd–Pt": 2.79, "Zr–Rh": 2.79}, "neighbours": {"Zr": "4 Rh at 2.79 Å, 4 Pt at 2.82 Å and 4 Pd at 2.83 Å [cuboctahedron]", "Rh": "4 Zr at 2.79 Å, 4 Pd at 2.82 Å and 4 Pt at 2.83 Å [cuboctahedron]", "Pd": "4 Pt at 2.79 Å, 4 Rh at 2.82 Å and 4 Zr at 2.83 Å [cuboctahedron]", "Pt": "4 Pd at 2.79 Å, 4 Zr at 2.82 Å and 4 Rh at 2.83 Å [cuboctahedron]"}, "shortest_distances_of_other_pairs_Å": {"Zr–Zr": 3.94, "Rh–Rh": 3.94, "Pd–Pd": 3.94, "Pt–Pt": 3.94}, "lowest_mixture_of_other_formulas": [{"formula": "Zr2Rh3Pt3", "space_group": "Pmmm", "share_of_atoms": 0.667, "formation_energy_eV_per_atom": -0.975, "structure_is_from": "OQMD"}, {"formula": "ZrPd3", "space_group": "P6_3/mmc", "share_of_atoms": 0.333, "formation_energy_eV_per_atom": -0.847, "structure_is_from": "the Materials Project"}], "energy_above_that_mixture_meV_per_atom": 18}, "structure": {"cell": {"a": 3.941, "b": 3.956, "c": 4.045}, "sites": [["Zr", "1a", 0, 0, 0], ["Rh", "1f", 0.5, 0.5, 0], ["Pd", "1g", 0, 0.5, 0.5], ["Pt", "1d", 0.5, 0, 0.5]], "relaxed_in": "r²SCAN", "before_relaxation": {"source": "a calculated one from the Alexandria database", "space_group": "Pmmm", "cell": {"a": 3.972, "b": 3.985, "c": 4.085}, "sites": [["Zr", "1a", 0, 0, 0], ["Rh", "1f", 0.5, 0.5, 0], ["Pd", "1g", 0, 0.5, 0.5], ["Pt", "1d", 0.5, 0, 0.5]]}}, "notes_on_the_results": {"notes": ["No lower state came from starting with parallel or opposed spins."]}, "run_times": {"relaxation_and_ground_state": ["The learned potential PET-MAD, first guess at the structure, which DFT may not use (4 atoms): 9 s on 4 vCPUs (Intel Xeon).", "r²SCAN single point, 18 runs: from 8 s (4 atoms, 128 k-points, spin-polarised) to 39 s (8 atoms, 250 k-points, spin-polarised, light settings) on 4 vCPUs (Intel Xeon), summing to 5.6 min.", "r²SCAN relaxation (4 atoms, 588 k-points, 5 steps): 29 s on 4 vCPUs (Intel Xeon).", "r²SCAN relaxation (4 atoms, 3,168 k-points, 5 steps): 23 s on 16 vCPUs (Intel Xeon).", "r²SCAN single point with band energies (4 atoms, 686 k-points, bands at 530 k-points): 27 s on 4 vCPUs (Intel Xeon).", "r²SCAN single point with density of states (4 atoms, 2,304 k-points): 44 s on 4 vCPUs (Intel Xeon).", "r²SCAN+SOC single point with density of states (4 atoms, 2,304 k-points): 31 s on 16 vCPUs (Intel Xeon).", "Together these used 44 vCPU-minutes."]}}